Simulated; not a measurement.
{"formula": "NbFe4Pt", "space_group": "F-43m", "property": "optical response and colour of a metal", "method": {"name": "r²SCAN", "program": "dft", "known_error": "In our tests on 21 metals, its reflectance near 633 nm missed the measured one by 4 percentage points in the median, but by 19 to 28 in copper, TiN and AuAl₂, and in an earlier test by 38 in VN."}, "notes": ["The spectrum is that of independent particles, without local fields or spin–orbit coupling. The free electrons' damping isn't calculated, but taken as 0.1 eV. The transitions between bands are smeared by 0.1 eV, and their lifetimes, which would smooth peaks and dips, are left out.", "A reflectance is a flat surface's at normal incidence, and the colour is that of its mirror reflection in daylight. They and ε are means over polarisations. The film is free-standing and has that mean ε, and the sunlight is AM1.5G. The sphere is far smaller than the wavelength, and a value for a range is a mean over photon energy. The dip is the lowest clear local minimum from 390 to 750 nm, and its place is only rough.", "These are the figures of the magnetic order that is given, and can change much with that order. The plasma energy and colour can be far off if the moments are false.", "The lowest plasmon is taken as the first energy at which ε₁ rises through zero with an ε₂ under 2, or under 5 if that zero is sharp. The strongest peak of energy loss can lie far higher. Over 8 eV ε₁ often grazes zero, so the plasmon can be many eV wide, and another zero could have counted. Its energy hasn't been tested against measurement.", "The remaining notes are on the crystal's structure and ground state.", "r²SCAN puts the magnetic metals Cr, Fe and Co too low in energy beside many of their compounds, so one that has been made can seem unstable, most of all where that element is among its competing phases.", "r²SCAN can give a metal moments that are too large, or that the real one lacks, and can choose the wrong order."], "structure": {"cell": {"a": 6.804}, "sites": [["Nb", "4a", 0, 0, 0], ["Fe", "16e", 0.6258, 0.6258, 0.6258], ["Pt", "4c", 0.25, 0.25, 0.25]], "relaxed_in": "r²SCAN", "starting_structure": "a calculated one from the Open Quantum Materials Database"}, "values": {"unscreened_plasma_energy_of_free_electrons_eV": 2.83, "lowest_plasmon_eV": 16.65, "interband_onset_eV": null, "reflectance_percent": {"450 nm": 58, "550 nm": 59, "633 nm": 60, "650 nm": 60}, "permittivity_at_633_nm": {"ε1": -0.31, "ε2": 29}, "dip_in_reflectance": {"wavelength_nm": 400, "reflectance_percent": 50}, "interband_ε2": {"0.5 eV": 104, "0.75 eV": 72, "1 eV": 58, "1.25 eV": 42, "1.5 eV": 39, "2 eV": 29, "3 eV": 16, "5 eV": 10}, "plasmonic_quality_−ε1/ε2_at_633_nm": 0.01, "colour_CIELAB": {"L*": 81, "a*": 0, "b*": 2, "C*": 2}, "sunlight_absorbed_by_an_opaque_piece_percent": 38, "daylight_through_a_10_nm_film_percent": 16, "absorption_of_a_small_sphere_in_water_um2_per_um3": {"400 to 700 nm": 12, "700 to 1350 nm": 3.6}, "mean_interband_ε2_from_800_to_2500_nm": 60}, "ground_state": {"method": "r²SCAN", "program": "dft", "energy_above_hull_meV_per_atom": 48, "magnetic_order": "ferrimagnetic"}, "notes_on_the_results": {"notes": ["The mean ε₁ first rises through zero at 0.24 eV, but with an ε₂ of 86 that is too damped to count as a plasmon. The lowest zero that is sharp, or has little loss, is the plasmon at 16.65 eV.", "Up to 8 eV, the mean ε₂ of the transitions between bands has a local peak of 105 at 0.5 eV. It is already over 1 at 0.3 eV, the lowest energy that is looked at, so no onset is given. A clear window, in which it stays under 1 just above the plasmon, is looked for only where the plasmon lies under 5 eV.", "The absorption of a small sphere of it in water has no strong, clear peak between 0.5 and 5 eV, but rises to 48 μm² per μm³ by 5 eV. The sphere's plasmon needs ε₁ near −3.5 and a small ε₂."]}, "run_times": {"this_property": ["r²SCAN single point with independent-particle optics (6 atoms, 10×10×10 k-mesh, 56 empty bands, k·p interpolation between the k-points, spin-polarised): 5.6 min on 4 vCPUs (AMD EPYC)."]}}